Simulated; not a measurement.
{"formula": "MnTe2", "space_group": "R-3m", "property": "plasma frequency and Fermi velocity", "method": {"name": "r²SCAN+rVV10", "program": "The DFT code and BoltzTraP2 26.3.1", "known_error": "In our tests on 28 metals, its plasma frequencies missed the measured ones by 13% in the median and were mostly too high, most of all in the magnets Fe and FeSn, at 1.7 and 2.6 times the measured."}, "notes": ["BoltzTraP2 interpolated the bands from 693 irreducible k-points. The sums over the Fermi surface are at 300 K, without spin–orbit coupling. The plasma frequency is Drude's, unscreened. All electrons are taken to have one mean free path λ, which isn't calculated. Correlations that make electrons heavier are left out.", "These are the figures of the magnetic order that is given, and can change much with that order.", "The remaining notes are on the crystal's structure and ground state.", "r²SCAN+rVV10 can give a metal moments that are too large, or that the real one lacks, and can choose the wrong order.", "r²SCAN's large moments on Mn made several metals' volumes over 5% too large in our tests."], "caution": "The crystal's structure or ground state is in some doubt; see the notes after the results.", "structure": {"cell": {"a": 3.852, "c": 18.844}, "sites": [["Mn", "3a", 0, 0, 0], ["Te", "6c", 0, 0, 0.2516]], "relaxed_in": "r²SCAN+rVV10", "starting_structure": "a calculated one from the Open Quantum Materials Database"}, "values": {"plasma_frequency_eV": 3.81, "rms_fermi_velocity_1e5_m_per_s": 5.73, "resistivity_times_mean_free_path_1e-16_ohm_m2": 20.8, "lowest_plasma_frequency_eV": 3.29, "highest_plasma_frequency_eV": 4.05, "resistivity_times_mean_free_path_along_best_axis_1e-16_ohm_m2": 19.0, "resistivity_times_mean_free_path_along_worst_axis_1e-16_ohm_m2": 25.6, "spin_polarisation_of_current_percent": 68}, "ground_state": {"method": "r²SCAN+rVV10", "program": "dft", "energy_above_hull_meV_per_atom": 12, "magnetic_order": "ferromagnetic"}, "notes_on_the_results": {"notes": ["The plasma frequency is 4.05 eV in the ab plane and 3.29 along c, with a root mean square of 3.81.", "The resistivity times λ is 19.0 × 10⁻¹⁶ Ω m² in the ab plane and 25.6 along c, with a harmonic mean of 20.8.", "The mean plasma frequency is 3.50 eV for the majority spin and 1.52 eV for the minority spin, which add in squares. In these sums the two spins have 0.38 and 0.07 states per eV and atom, with root-mean-square velocities of 5.73 and 5.77 × 10⁵ m/s. With one relaxation time, the current's spin polarisation is 68%, in favour of the majority spin.", "The remaining notes are on the crystal's structure and ground state.", "The crystal's relaxation began in space group C2/m with 3 atoms in the primitive cell, and ended within 0.03 Å of the higher symmetry of space group R-3m.", "The crystal lies 12 meV per atom above another structure of this formula, one built by analogy with a form of VTe₂, in space group P-3m1.", "Another structure of this formula, a measured one (COD 1011352) in space group Pa-3, lies 7 meV per atom below the crystal."]}, "run_times": {"this_property": ["r²SCAN+rVV10 single point with band energies, 3 runs (3 atoms, 2,890 k-points, spin-polarised): from 18 s (bands at 320 k-points) to 30 s (bands at 693 k-points) on 16 vCPUs (Intel Xeon), summing to 67 s.", "BoltzTraP2, band interpolation and Boltzmann transport, 2 runs (3 atoms, 8 bands): 18 s (242 irreducible k-points) and 18 s (693 irreducible k-points) on 4 vCPUs (Intel Xeon).", "Together these used 20 vCPU-minutes."]}}